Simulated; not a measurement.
{"formula": "HgZn3Se4", "space_group": "Pmn2_1", "property": "point defect", "of": {"defect": "interstitial Se"}, "method": {"name": "HSE06 supercell at one k-point, with the atoms held where r²SCAN+rVV10 left them after a search in PBEsol, and corrected for its size", "program": "VASP 6.6.1, with our DFT code for the band gap and the permittivities, and pydefect 0.10.1 for the correction", "known_error": "This sort of defect wasn't checked systematically, but donors' levels deeper than 0.1 eV were 0.3 eV from measured ones on average, and anion vacancies' 0.5 eV."}, "notes": ["Charges from +2 to −2 were calculated, in a supercell of 48 atoms whose images lie 9.7 Å apart. There, at one mean-value k-point, away from Γ, VASP relaxed 17 defect structures with PBEsol, and then, with r²SCAN+rVV10, the best at each charge that the defect held. A relaxation stops, often at its first step in the second functional, once it is predicted to gain under 4 meV more in the first or 8 meV in the second, and that gain is counted. One that runs out of steps may have up to 50 meV left. The size correction (after Kumagai and Oba) uses a static permittivity of 10.9 to 11.7 by axis.", "Each charge's spin was chosen at a k-point that splits degenerate levels, and in PBEsol unless another came close there, so a higher one may be the true one. Only its likeliest places were calculated, so a lower one may have been missed. Only the nearest neighbours are listed, so longer bonds may be left out.", "The remaining notes are on the crystal's structure and ground state.", "Without spin–orbit coupling, a narrow gap in r²SCAN+rVV10 of a compound of Sb, Te, Hg or Tl can be too wide as well as too narrow."], "structure": {"cell": {"a": 8.127, "b": 7.031, "c": 6.69}, "sites": [["Hg", "2a", 0, 0.1651, 0], ["Zn", "2a", 0, 0.8261, 0.4948], ["Zn", "4b", 0.2495, 0.3357, 0.4927], ["Se", "2a", 0, 0.161, 0.3953], ["Se", "2a", 0, 0.8109, 0.86], ["Se", "4b", 0.2364, 0.6579, 0.3583]], "relaxed_in": "r²SCAN+rVV10", "starting_structure": "a calculated one from the Alexandria database"}, "values": {"host_band_gap_eV": 1.69, "stable_charges": [1, 0], "transition_levels": [{"charges": "+1/0", "above_valence_band_eV": 0.35, "below_conduction_band_eV": 1.34}]}, "ground_state": {"method": "r²SCAN+rVV10", "program": "our DFT code", "energy_above_hull_meV_per_atom": 15, "magnetic_order": "none"}, "notes_on_the_results": {"notes": ["VASP then ran HSE06 on three of the defect's structures and on the perfect cell, with the atoms held. Those are the states that were stable in r²SCAN or might become so, and the hybrid hasn't tested any other charge. The valence-band top is the perfect cell's highest level, moved by r²SCAN's step from its k-point to the true top, and the gap of 1.7 eV is HSE06's by our DFT code. These values leave out spin–orbit coupling, which narrows the ground state's gap by 0.10 eV.", "As the Fermi level rises through the gap, the defect's charge goes from +1 to 0. (+1/0) lies 0.35 eV above the valence-band top and 1.34 eV below the conduction-band bottom. No negative state was found to be stable in the gap.", "Counting from the valence-band top, the study from r²SCAN+rVV10's energies, in the same gap, has (+1/0) at 0.35 eV.", "At a charge of 0, it has 1 Se at 2.34 Å, 1 Zn at 2.42 Å and 1 Hg at 2.61 Å, and one Se atom has moved 1.1 Å away from it. At a charge of +1, with one unpaired electron and 67% of the atoms' spin on two Se, it has 1 Se at 2.33 Å and 1 Zn at 2.41 Å, and one Se atom has moved 1.1 Å away from it."]}, "run_times": {"this_property": ["Our DFT code, r²SCAN single point, 2 runs (16 atoms): 26 s (36 k-points) and 62 s (96 k-points) on 4 vCPUs (Intel Xeon).", "Our DFT code, r²SCAN single point with band energies (16 atoms, 36 k-points, bands at 72 k-points): 19 s on 16 vCPUs (AMD EPYC).", "Our DFT code, r²SCAN single point with band energies, 2 runs (16 atoms): 12 s (36 k-points, bands at 5 k-points) and 51 s (54 k-points, bands at 4 k-points) on 4 vCPUs.", "Our DFT code, HSE06 single point (16 atoms, 54 k-points): 4.9 min on 16 vCPUs (AMD EPYC).", "Our DFT code, r²SCAN DFPT Γ-point phonons, permittivity and Born charges with their ground state (16 atoms, 72 k-points, 150-point k-mesh for the density and further k-points of its own for the field's response): 16 min on 4 vCPUs (Intel Xeon 6975P-C).", "pydefect, finite-size charge corrections, 18 runs: 2 to 3 s each on 4 vCPUs (AMD EPYC), summing to 44 s.", "Its runs, timed or not, include those on the perfect crystal, and the semilocal search for the defect's structures."]}}